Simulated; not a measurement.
{"formula": "SrMgSi2P4", "space_group": "I-4", "property": "spin–orbit splittings at the band edges", "method": {"name": "r²SCAN with spin–orbit coupling", "program": "dft", "known_error": "In our tests on 11 semiconductors with no atom heavier than tellurium, r²SCAN's split-off energies were typically 5% under the measured ones (in Carrier and Wei, arXiv:cond-mat/0403409), while its gaps are usually too narrow, and its spin splittings have had only one test against measurement (Sakano et al., arXiv:1205.3005)."}, "notes": ["The bands, and so the gap, were made self-consistent with spin–orbit coupling, with no atom moved.", "Coordinates of k are in the reciprocal axes of the conventional cell.", "The remaining notes are on the crystal's structure and ground state.", "The gap in r²SCAN is typically 20 to 30% too narrow, by our tests."], "values": {"r²SCAN_gap_without_the_coupling_eV": 1.52, "r²SCAN_gap_with_the_coupling_eV": 1.52, "valence_top_at": "Γ", "conduction_bottom_at": "near k = (0, 0, 0.17)", "valence_spin_splitting_meV": 0, "valence_spin_splitting_coefficient_α_eV_Å": "under 0.05", "conduction_spin_splitting_meV": 0}, "structure": {"cell": {"a": 6.425, "c": 8.398}, "sites": [["Sr", "2a", 0, 0, 0], ["Mg", "2c", 0, 0.5, 0.25], ["Si", "2b", 0, 0, 0.5], ["Si", "2d", 0, 0.5, 0.75], ["P", "8g", 0.1786, 0.229, 0.6436]], "relaxed_in": "r²SCAN", "starting_structure": "a calculated one from the Open Quantum Materials Database"}, "ground_state": {"method": "r²SCAN", "program": "dft", "energy_above_hull_meV_per_atom": 85, "magnetic_order": "none"}, "notes_on_the_results": {"notes": ["Without the coupling, neither edge is a threefold level that lies clear of the other bands, so no split-off energy is given.", "Spins at the valence edge: the band's two branches lie within 1 meV of each other. Near Γ they have no splitting that is linear in k, or one with a coefficient under 0.05 eV Å. The fit gives about 0.018, which is too small to be resolved here.", "Spins at the conduction edge: the band's two branches lie within 1 meV of each other. The edge lies 0.125 Å⁻¹ from Γ, where time reversal makes them meet, and 39 meV lower than the band there. That is more than the splitting, so the edge has been moved by something else, and no linear coefficient describes it."]}, "run_times": {"this_property": ["r²SCAN+SOC single point with band energies (8 atoms, 4×4×4 k-mesh, with a search for the band edges over many further k-points): 11 s on 16 vCPUs (AMD EPYC)."]}}